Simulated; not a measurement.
{"formula": "Ta5W4", "space_group": "I4/mmm", "property": "plasma frequency and Fermi velocity", "method": {"name": "r²SCAN", "program": "The DFT code and BoltzTraP2 26.3.1", "known_error": "In our tests on 28 metals, its plasma frequencies missed the measured ones by 13% in the median and were mostly too high, most of all in the magnets Fe and FeSn, at 1.7 and 2.6 times the measured."}, "notes": ["BoltzTraP2 interpolated the bands from 2418 irreducible k-points. The sums over the Fermi surface are at 300 K, without spin–orbit coupling. The plasma frequency is Drude's, unscreened. All electrons are taken to have one mean free path λ, which isn't calculated. Correlations that make electrons heavier are left out."], "structure": {"cell": {"a": 9.734, "c": 3.226}, "sites": [["Ta", "2a", 0, 0, 0], ["Ta", "8i", 0.3267, 0, 0], ["W", "8h", 0.3308, 0.3308, 0]], "relaxed_in": "r²SCAN", "starting_structure": "a calculated one from the Alexandria database"}, "values": {"plasma_frequency_eV": 5.85, "rms_fermi_velocity_1e5_m_per_s": 5.25, "resistivity_times_mean_free_path_1e-16_ohm_m2": 8.4, "lowest_plasma_frequency_eV": 5.22, "highest_plasma_frequency_eV": 6.94, "resistivity_times_mean_free_path_along_best_axis_1e-16_ohm_m2": 6.03, "resistivity_times_mean_free_path_along_worst_axis_1e-16_ohm_m2": 10.5}, "ground_state": {"method": "r²SCAN", "program": "dft", "energy_above_hull_meV_per_atom": 8, "magnetic_order": "none"}, "notes_on_the_results": {"notes": ["The plasma frequency is 5.22 eV in the ab plane and 6.94 along c, with a root mean square of 5.85. On their own k-mesh, these sums have 0.81 states per eV and atom at the Fermi level.", "The resistivity times λ is 10.5 × 10⁻¹⁶ Ω m² in the ab plane and 6.03 along c, with a harmonic mean of 8.40."]}, "run_times": {"this_property": ["r²SCAN single point with band energies (9 atoms, 375 k-points, bands at 78 k-points): 56 s on 4 vCPUs (Intel Xeon).", "r²SCAN single point with band energies, 9 runs (9 atoms, 375 k-points): from 8 s (bands at 150 k-points) to 24 s (bands at 1,209 k-points) on 16 vCPUs (AMD EPYC), summing to 2.3 min.", "BoltzTraP2, band interpolation and Boltzmann transport, 5 runs (9 atoms): from 9 s (11 bands, 78 irreducible k-points) to 52 s (12 bands, 2,418 irreducible k-points) on 4 vCPUs (AMD EPYC), summing to 96 s.", "Together these used 46 vCPU-minutes."]}}